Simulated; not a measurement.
{"formula": "Ba2Rh3Bi4", "space_group": "Fmmm", "property": "orbital make-up of the electronic states", "method": {"name": "r²SCAN+rVV10, with Löwdin's projections of the states", "program": "our DFT code", "known_error": "In our tests on 61 crystals, our DFT code and VASP agreed within 0.05 eV on a centre and 1 point on a share nine times in ten, but another choice of orbitals often changes a share by 10 to 60% of itself, and typically moves a centre by 0.1 eV, or by 0.3 for an early metal's d and 0.7 for a metal's p."}, "notes": ["Our DFT code projects the states on free atoms' orbitals, made orthogonal by Löwdin's method, and our own script averages over energy, so counts and shares are approximate.", "A shell's centre is the mean energy of the middle 80% of its filled states, over all its element's atoms, and its marks are the means around their 10% and 90% points. Its count includes its share of the bonds, so a formally empty shell has one too.", "Energies are from the Fermi level, and states are counted down to −12 eV, or −17 for Ba 5p, Bi 6s and Bi 6p. A shell may have gaps between its marks, so its centre is a mean and needn't be a level. Weight in a distant band can pull a mark far out, and the centre too.", "Densities of states are of both spins, and are converged to about 5%, except beside narrow peaks and in dips. Those at the Fermi level are averaged over about 0.1 eV, so beside a steep edge they take in its tail.", "The rest of the states lies in shells that aren't named, such as most elements' outer s, or in no orbital, as between the atoms. Most metals' empty p shells aren't projected on, so their neighbours' counts and shares take in part of that weight.", "The empty d shell of Ba is projected on for the shares, and not for the counts.", "The d shell of Ba is wide enough to take in part of the neighbours' states, so its weight at the Fermi level can be too high.", "These states are calculated without spin–orbit coupling, which would split Ba 5p and Bi 6p.", "The remaining notes are on the crystal's structure and ground state.", "The magnetic orders were compared without spin–orbit coupling, which is strong on Rh, and can change which is lowest."], "caution": "The crystal's structure or ground state is in some doubt; see the notes after the results.", "values": {"filled_shells": {"Ba 5p": {"electrons_per_atom": 6.0, "centre_eV": -13.98, "lower_mark_eV": -14.4, "upper_mark_eV": -13.2}, "Rh 4d": {"electrons_per_atom": 8.5, "centre_eV": -2.31, "lower_mark_eV": -3.9, "upper_mark_eV": -1.1}, "Bi 6s": {"electrons_per_atom": 1.8, "centre_eV": -11.15, "lower_mark_eV": -12.2, "upper_mark_eV": -7.2}, "Bi 6p": {"electrons_per_atom": 3.5, "centre_eV": -2.9, "lower_mark_eV": -5.2, "upper_mark_eV": -0.6}}, "states_at_the_fermi_level_per_eV_per_atom": 0.49, "mean_states_per_eV_per_atom_in_ranges_from_the_fermi_level": {"−1.5 to 0 eV": 0.78, "−0.3 to 0 eV": 0.49, "0 to 0.3 eV": 0.64, "0 to 1.5 eV": 0.58}, "shares_at_the_fermi_level_percent": {"Rh 4d": 46, "Bi 6p": 37, "Ba 5d": 12, "Bi 6s": 2, "the rest": 4}, "states_at_the_fermi_level_per_eV_per_atom_of_its_element": {"Ba 5d": 0.25, "Rh 4d": 0.67, "Bi 6s": 0.017, "Bi 6p": 0.4}}, "structure": {"cell": {"a": 6.213, "b": 10.982, "c": 14.216}, "sites": [["Ba", "8i", 0, 0, 0.3722], ["Rh", "4a", 0, 0, 0], ["Rh", "8e", 0.25, 0.25, 0], ["Bi", "16m", 0, 0.1634, 0.1429]], "relaxed_in": "r²SCAN+rVV10", "starting_structure": "a calculated one from the Alexandria database"}, "ground_state": {"method": "r²SCAN+rVV10", "program": "our DFT code", "energy_above_hull_meV_per_atom": 83, "magnetic_order": "ferromagnetic", "kind_of_order_is_decided_in_this_method": false}, "notes_on_the_results": {"notes": ["Within 1.5 eV of the Fermi level the density of states, per eV and atom and averaged over about 0.1 eV, is highest (1.86) at −1.45 eV. Within 1.5 eV of the Fermi level it is lowest (0.38) at −0.70 eV.", "The remaining notes are on the crystal's structure and ground state.", "The magnetic order is undecided, since the lowest states are too close to rank with confidence. DFT often gives a metal weak moments that the real one lacks, so this one's may not be real.", "Spin–orbit coupling takes the ground state's largest spin moment from 0.36 to 0.24 μB."]}, "run_times": {"this_property": ["Our DFT code, r²SCAN+rVV10 single point with density of states, 2 runs (9 atoms, 7×7×7 k-mesh, 13×13×13 k-mesh for the density of states, spin-polarised): 92 s to 1.7 min each on 16 vCPUs (AMD EPYC).", "Of these, the runs added for the analysis of the shells (methods run: r²SCAN+rVV10) used 27 vCPU-minutes.", "Of these, the runs added for the analysis of the Fermi level (methods run: r²SCAN+rVV10) used 25 vCPU-minutes.", "A calculation may also rest on runs that weren't added for it."]}}